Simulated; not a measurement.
{"formula": "CeIr2Si", "space_group": "I4_1/amd", "property": "electric field gradients and quadrupole couplings", "method": {"name": "r²SCAN", "program": "dft", "known_error": "These runs use the DFT code's usual PAW data, as the ground state did."}, "notes": ["The gradients are for atoms at rest. Vzz is the tensor's principal value of largest size. A coupling is the size of eQVzz/h, for the isotope's tabulated quadrupole moment Q (Stone, IAEA, INDC(NDS)-0833, 2021). A site's number counts its element's sites in the structure's order.", "Spin–orbit coupling is left out, which can move the gradients at and beside Ce and Ir. In our tests it moved some heavy elements' by next to nothing, and Bi's in Bi₂Se₃ by over half.", "The gradients are those of the magnetic state, whose order, uneven filling of the orbitals or slight distortion can give a site a gradient or an asymmetry that the structure's symmetry forbids. Where it makes a site's atoms differ, the largest is given. An NQR line leaves out the hyperfine field of that order, which would split it.", "The remaining notes are on the crystal's structure and ground state.", "r²SCAN leaves the 4f electron of trivalent Ce at the Fermi level, which can make an insulator a metal. A partly filled 4f shell has several states in r²SCAN, and a calculation can end in one that is up to 0.1 eV per atom above the lowest.", "r²SCAN can give a metal moments that are too large, or that the real one lacks, and can choose the wrong order."], "caution": "Some of these results are doubtful; see the notes after them.", "values": {"sites": {"Ce": {"Vzz_1e21_V_per_m2": null}, "Ir1": {"Vzz_1e21_V_per_m2": 12.1, "asymmetry": 0.0, "Vzz_axis": "along c", "isotope": "191Ir", "quadrupole_coupling_size_MHz": 238, "highest_NQR_line_MHz": 119}, "Ir2": {"Vzz_1e21_V_per_m2": 11.3, "asymmetry": 0.0, "Vzz_axis": "along c", "isotope": "191Ir", "quadrupole_coupling_size_MHz": 223, "highest_NQR_line_MHz": 112}, "Ir3": {"Vzz_1e21_V_per_m2": -29.1, "asymmetry": 0.91, "Vzz_axis": "along c (towards a neighbouring Si)", "isotope": "191Ir", "quadrupole_coupling_size_MHz": 575, "highest_NQR_line_MHz": 325}, "Si": {"Vzz_1e21_V_per_m2": -2.13, "asymmetry": 0.12}}}, "structure": {"origin_choice": 2, "cell": {"a": 4.064, "c": 35.598}, "sites": [["Ce", "8e", 0, 0.25, 0.0504], ["Ir", "4a", 0, 0.75, 0.125], ["Ir", "4b", 0, 0.25, 0.375], ["Ir", "8e", 0, 0.25, 0.2274], ["Si", "8e", 0, 0.25, 0.1609]], "relaxed_in": "r²SCAN", "starting_structure": "a measured one from the Crystallography Open Database"}, "ground_state": {"method": "r²SCAN", "program": "dft", "energy_above_hull_meV_per_atom": 0, "magnetic_order": "antiferromagnetic", "kind_of_order_is_decided_in_this_method": false}, "notes_on_the_results": {"notes": ["In 10²¹ V/m², Vzz comes out as −4.84 (asymmetry 0.26) at Ce. That isn't given as a value, since the f shell may be partly filled, and this calculation can't be relied on for which of its orbitals are filled.", "By Löwdin's projections in the DFT code, Ir1's d orbitals hold 8.07 electrons, and dxy + dx²−y² − (dxz + dyz)/2 − dz² is −0.15, with z along the axis of Vzz; Ir2's d orbitals hold 8.08 electrons, and dxy + dx²−y² − (dxz + dyz)/2 − dz² is −0.15, with z along the axis of Vzz; Ir3's d orbitals hold 8.07 electrons, and dxy + dx²−y² − (dxz + dyz)/2 − dz² is +0.16, with z along the axis of Vzz. These counts move charge from anions to cations, so they compare only between sites with like neighbours, and to about 0.03 electron. A positive imbalance makes Vzz more positive, but uneven p orbitals, which aren't counted, often outweigh it.", "The gradient at Ir1, Ir2 and Ir3 is less sure than the known error says.", "At Si, a coarser mesh of k-points may change the gradient by up to a quarter, or by 0.04 × 10²¹ V/m² where it is small.", "Where the asymmetry is near 1, Vzz's sign and axis say little.", "The remaining notes are on the crystal's structure and ground state.", "The magnetic order is undecided, since the lowest states are too close to rank with confidence."]}, "run_times": {"this_property": ["r²SCAN single point with electric field gradients (16 atoms, 648 k-points, spin-polarised): 3.5 min on 16 vCPUs (Intel Xeon).", "r²SCAN single point with electric field gradients on a coarser k-mesh as a check (16 atoms, 288 k-points, spin-polarised): 6.8 min on 4 vCPUs (Intel Xeon).", "r²SCAN single point (16 atoms, 288 k-points, spin-polarised): 2.4 min on 16 vCPUs (AMD EPYC).", "Together these used 2.0 vCPU-hours."]}}